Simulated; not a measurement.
{"formula": "SrRhBi2", "space_group": "P4/nmm", "property": "orbital make-up of the electronic states", "method": {"name": "r²SCAN+rVV10, with Löwdin's projections of the states", "program": "our DFT code", "known_error": "In our tests on 61 crystals, our DFT code and VASP agreed within 0.05 eV on a centre and 1 point on a share nine times in ten, but another choice of orbitals often changes a share by 10 to 60% of itself, and typically moves a centre by 0.1 eV, or by 0.3 for an early metal's d and 0.7 for a metal's p."}, "notes": ["Our DFT code projects the states on free atoms' orbitals, made orthogonal by Löwdin's method, and our own script averages over energy, so counts and shares are approximate.", "A shell's centre is the mean energy of the middle 80% of its filled states, over all its element's atoms, and its marks are the means around their 10% and 90% points. Its count includes its share of the bonds, so a formally empty shell has one too.", "Energies are from the Fermi level, and states are counted down to −12 eV, or −17 for Bi 6s and Bi 6p. A shell may have gaps between its marks, so its centre is a mean and needn't be a level. Weight in a distant band can pull a mark far out, and the centre too.", "Densities of states are of both spins, and are converged to about 5%, except beside narrow peaks and in dips. Those at the Fermi level are averaged over about 0.1 eV, so beside a steep edge they take in its tail.", "The rest of the states lies in shells that aren't named, such as most elements' outer s, or in no orbital, as between the atoms. Most metals' empty p shells aren't projected on, so their neighbours' counts and shares take in part of that weight.", "The empty d shell of Sr is projected on for the shares, and not for the counts.", "The d shell of Sr is wide enough to take in part of the neighbours' states, so its weight at the Fermi level can be too high.", "These states are calculated without spin–orbit coupling, which would split Bi 6p.", "The remaining notes are on the crystal's structure and ground state.", "The magnetic orders were compared without spin–orbit coupling, which is strong on Rh, and can change which is lowest."], "caution": "The crystal's structure or ground state is in some doubt; see the notes after the results.", "values": {"filled_shells": {"Rh 4d": {"electrons_per_atom": 8.5, "centre_eV": -2.52, "lower_mark_eV": -4.1, "upper_mark_eV": -1.2}, "Bi 6s": {"electrons_per_atom": 1.8, "centre_eV": -11.05, "lower_mark_eV": -12.0, "upper_mark_eV": -6.9}, "Bi 6p": {"electrons_per_atom": 3.6, "centre_eV": -2.69, "lower_mark_eV": -4.7, "upper_mark_eV": -0.7}}, "states_at_the_fermi_level_per_eV_per_atom": 0.46, "mean_states_per_eV_per_atom_in_ranges_from_the_fermi_level": {"−1.5 to 0 eV": 0.6, "−0.3 to 0 eV": 0.45, "0 to 0.3 eV": 0.64, "0 to 1.5 eV": 0.54}, "shares_at_the_fermi_level_percent": {"Bi 6p": 43, "Rh 4d": 33, "Sr 4d": 18, "Bi 6s": 2, "the rest": 4}, "states_at_the_fermi_level_per_eV_per_atom_of_its_element": {"Sr 4d": 0.33, "Rh 4d": 0.6, "Bi 6s": 0.018, "Bi 6p": 0.39}}, "structure": {"origin_choice": 2, "cell": {"a": 4.582, "c": 10.523}, "sites": [["Sr", "2c", 0.25, 0.25, 0.2465], ["Rh", "2a", 0.75, 0.25, 0], ["Bi", "2b", 0.75, 0.25, 0.5], ["Bi", "2c", 0.25, 0.25, 0.8627]], "relaxed_in": "r²SCAN+rVV10", "starting_structure": "a calculated one from the Alexandria database"}, "ground_state": {"method": "r²SCAN+rVV10", "program": "our DFT code", "energy_above_hull_meV_per_atom": 33, "magnetic_order": "ferromagnetic", "kind_of_order_is_decided_in_this_method": false}, "notes_on_the_results": {"notes": ["Within 1.5 eV of the Fermi level the density of states, per eV and atom and averaged over about 0.1 eV, is highest (1.01) at the lower end of that range. Within 1.5 eV of the Fermi level it is lowest (0.36) at the upper end of that range.", "The remaining notes are on the crystal's structure and ground state.", "The magnetic order is undecided, since the lowest states are too close to rank with confidence. DFT often gives a metal weak moments that the real one lacks, so this one's may not be real."]}, "run_times": {"this_property": ["Our DFT code, r²SCAN+rVV10 single point with density of states, 4 runs (8 atoms, 1,372-point k-mesh for the density of states, spin-polarised): from 35 s (256 k-points) to 57 s (720 k-points) on 16 vCPUs (AMD EPYC), summing to 3.1 min.", "Of these, the runs added for the analysis of the shells (methods run: r²SCAN+rVV10) used 24 vCPU-minutes.", "Of these, the runs added for the analysis of the Fermi level (methods run: r²SCAN+rVV10) used 25 vCPU-minutes.", "A calculation may also rest on runs that weren't added for it."]}}